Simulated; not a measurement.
{"reaction": "SeH → Se + H", "what": "Loss of H from selenium monohydride as a radical, in the gas", "about": "Each species is calculated as one uncharged molecule in vacuum, in its lowest form found, whatever its form in a real solid, liquid or vapour. Molecules are chosen to fill series, and some have never been made.", "series": ["Loss of H from MH as a radical, in the gas", "Loss of X from SeX as a radical, in the gas"], "method": {"program": "The DFT code, in Gaussian basis sets, with all electrons and scalar relativity (X2C).", "structures": "Shapes, conformers and spins were searched with the learned potential OrbMol-v2. The lowest few of each spin were then relaxed in PBE0-D3(BJ), which also gave the harmonic vibrations. That used x2c-TZVPPall on C and H, and the energies' basis on other atoms.", "energies": "Single points on those structures, each with a search for lower electronic states, in x2c-TZVPPall (quadruple zeta from K on) with added diffuse functions, and with no counterpoise correction. Open shells are unrestricted, and so is a singlet where that lowers it. Each species has the spin that is lowest in ωB97M-V, which is the main method. ωB97M(2) is a double hybrid.", "CCSD(T)": "On restricted Hartree–Fock orbitals, in x2c-TZVPPall, plus MP2's change on going to x2c-QZVPPall with added diffuse functions. Hf to Hg instead have cc-pwCVTZ-PP and cc-pwCVQZ-PP, with core potentials. The valence is correlated, with any shells just under it, and the rest is frozen. It isn't extrapolated to a complete basis.", "thermal_terms": "An ideal gas at 1 bar, of rigid rotors with PBE0-D3(BJ)'s unscaled harmonic vibrations. The entropy of modes under about 100 cm⁻¹ is damped by Grimme's formula. Only one conformer counts, so entropies and free energies of floppy molecules are rough. All the methods share these terms, and the spin–orbit shift.", "charges_and_bond_orders": "Intrinsic charges and spin populations come from the DFT code's own form of intrinsic atomic orbitals, and bond orders are Wiberg–Mayer indices in similar orbitals.", "spin_orbit_coupling": "Only degenerate radicals' first-order lowering is counted, from their PBE0 orbitals, or for a free atom from the DFT code's built-in PBE atom."}, "check_against_measurements": "On 36 measured main-group bond enthalpies (nearly all to H, halogens or alkyls, and none of them to Ga or In), ωB97M-V is off by a mean of 10 kJ/mol (3.1%), and passes the marks that were set beforehand. Its changes between like molecules are 18% off, and 40 of the 40 clear ones have the right sign. The other methods' mean errors are PBE0-D3(BJ) 4.7% on 39, r²SCAN-D4 5.4% on 39, ωB97M(2) 3.3%, CCSD(T) 3.3% on 38. Cases that the two ωB97M functionals were probably fitted to don't count for those.", "check_of_the_search": "Of 139 random reactions that were searched again, with 2.5 times the effort and other random starts, 0 of 263 species and 2 of 32 saddles came out over 4 kJ/mol lower. The largest fall in a barrier was 41 kJ/mol (13%). The reaction enthalpies moved by a mean of 0.1 kJ/mol (0.04%). That leaves out 1 whose repeat hadn't ended.", "products_less_reactants": {"enthalpy_at_298_K_kJ_per_mol": {"ωB97M-V": 312.3, "PBE0-D3(BJ)": 310.5, "r²SCAN-D4": 317.5, "ωB97M(2)": 313.8, "CCSD(T)": 311.1}, "agreement": "The 5 values agree on its sign. They span 7 kJ/mol, or 2% of ωB97M-V's.", "its_parts_kJ_per_mol": {"ωB97M-V electronic energy": 324.7, "spin–orbit shift": -1.5, "PBE0-D3(BJ) zero-point energy": -14.5, "heating to 298 K": 3.7}, "PBE0-D3(BJ)_entropy_at_298_K_J_per_mol_K": 87, "ωB97M-V_Gibbs_energy_at_1_bar_kJ_per_mol": {"298 K": 287, "500 K": 268, "700 K": 249}, "D3(BJ)_dispersion's_part_of_PBE0's_value_kJ_per_mol": 0.9}, "the_broken_bond_in_PBE0-D3(BJ)": {"ligand": "H", "distances_Å": {"Se–H": 1.468}, "bond_order": 0.99, "relaxed_force_constant_N_per_m": 346, "ligand's_intrinsic_charge_e": 0.09, "ligand's_Bader_charge_e": -0.09, "electronic_energy_to_part_the_unrelaxed_fragments_kJ_per_mol": 322, "their_relaxation_afterwards_kJ_per_mol": {"the rest": 0, "the ligand": 0}}, "ceilings_on_the_rate": {"method": "A rough ceiling, as no path was searched: the equilibrium constant, times the rate at which the two products would rejoin if every collision of hard spheres 5 Å across did so, and at most kT/h. A barrier to rejoining, a change of spin or the need to line up makes the real rate lower, perhaps by powers of ten. It's the forward rate alone, in the high-pressure limit, so a small molecule at a reactor's pressure can be far slower, and a surface far faster. The rates aren't checked against measurements, and an error of 10 kJ/mol changes one 8-fold at 300 °C. The methods share their entropies, whose error can be tenfold too, and isn't in the spread.", "200 °C": {"log10_of_the_rate_per_s": {"ωB97M-V": -19.3, "PBE0-D3(BJ)": -19.1, "r²SCAN-D4": -19.9, "ωB97M(2)": -19.5, "CCSD(T)": -19.2}, "spread_across_methods_in_powers_of_ten": 0.8, "in_ωB97M-V": {"set_by": "the products' parting", "ΔH_kJ_per_mol": 314, "log10_of_the_prefactor_of_exp(−ΔH/RT)_per_s": 15.4}}, "300 °C": {"log10_of_the_rate_per_s": {"ωB97M-V": -13.3, "PBE0-D3(BJ)": -13.1, "r²SCAN-D4": -13.8, "ωB97M(2)": -13.4, "CCSD(T)": -13.2}, "spread_across_methods_in_powers_of_ten": 0.6, "in_ωB97M-V": {"set_by": "the products' parting", "ΔH_kJ_per_mol": 316, "log10_of_the_prefactor_of_exp(−ΔH/RT)_per_s": 15.5}}, "400 °C": {"log10_of_the_rate_per_s": {"ωB97M-V": -9.0, "PBE0-D3(BJ)": -8.9, "r²SCAN-D4": -9.4, "ωB97M(2)": -9.2, "CCSD(T)": -8.9}, "spread_across_methods_in_powers_of_ten": 0.5, "in_ωB97M-V": {"set_by": "the products' parting", "ΔH_kJ_per_mol": 317, "log10_of_the_prefactor_of_exp(−ΔH/RT)_per_s": 15.5}}}, "species": [{"species": "SeH", "name": "selenium monohydride", "formula": "HSe", "spin": "doublet", "⟨S²⟩_in_ωB97M-V": 0.753, "starts_relaxed": {"by the learned potential": 8, "by DFT, until clearly higher": 1}, "in_PBE0-D3(BJ)": {"bonds_to_the_centre": [{"ligand": "H", "count": 1, "distances_Å": {"Se–H": 1.468}, "bond_order": 0.99, "relaxed_force_constant_N_per_m": 346, "ligand's_intrinsic_charge_e": 0.09}], "centre's_charge_e": {"intrinsic": -0.09, "Bader": 0.09}, "centre's_intrinsic_spin_population": 1.02, "dipole_moment_D": 0.48, "highest_filled_level_eV": -6.99, "orbital_gap_eV": 2.6, "zero_point_energy_kJ_per_mol": 14.5, "entropy_at_298_K_J_per_mol_K": 205, "strongest_harmonic_infrared_bands_[cm⁻¹,km/mol]": [[2429, 10]], "atoms_Å": "Se 0.000 0.000 0.000; H -0.220 0.365 1.405"}}, {"species": "Se", "name": "selenium atom", "formula": "Se", "spin": "triplet", "⟨S²⟩_in_ωB97M-V": 2.003, "spins_tried": ["singlet", "triplet"], "electronic_energies_of_other_low_spins_over_this_one_kJ_per_mol": {"broken-symmetry singlet (a mixture of spins, with ⟨S²⟩ = 1.01 in ωB97M-V)": {"ωB97M-V": 37.3, "PBE0-D3(BJ)": 37.9, "r²SCAN-D4": 34.9, "ωB97M(2)": 42.4}}, "in_PBE0-D3(BJ)": {"centre's_intrinsic_spin_population": 2.0, "dipole_moment_D": 0.0, "highest_filled_level_eV": -6.86, "orbital_gap_eV": 2.66, "zero_point_energy_kJ_per_mol": 0.0, "entropy_at_298_K_J_per_mol_K": 177, "atoms_Å": "Se 0.000 0.000 0.000"}}, {"species": "H", "name": "hydrogen atom", "formula": "H", "smiles": "[H]", "spin": "doublet", "⟨S²⟩_in_ωB97M-V": 0.75}], "run_times": ["search over shapes, conformers and spins, with the learned potential OrbMol-v2 (2 atoms): 12 s on 4 vCPUs (AMD EPYC).", "PBE0-D3(BJ) relaxations and vibrations, in the DFT code, 3 runs (1 to 2 atoms): 4 to 22 s each on 4 vCPUs (AMD EPYC, Intel Xeon).", "single points in four functionals, with PBE0's charges and bond orders, in the DFT code, 4 runs (1 to 2 atoms): 7 to 36 s each on 4 vCPUs (AMD EPYC, Intel Xeon).", "CCSD(T) in a triple-zeta basis, and MP2 in a quadruple-zeta one, in the DFT code, 3 runs (1 to 2 atoms): 2 to 7 s each on 4 vCPUs (AMD EPYC).", "PBE0-D3(BJ) single points of the two unrelaxed fragments, in the DFT code (1 atoms): 7 s on 4 vCPUs (AMD EPYC)."]}